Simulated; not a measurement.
{"formula": "BaFeF4", "space_group": "Cmc2_1", "property": "Bader charges", "method": {"name": "r²SCAN+U (U = 2.5 eV on Fe), with Bader's analysis of the density", "program": "our DFT code", "known_error": "In our tests on over 100 crystals, our DFT code's and VASP's mean charges of an element differed by 0.01 e in the median, and by about 0.3 e at most, in perchlorates, where our DFT code's match a calculation with all the electrons."}, "notes": ["A Bader charge is not an oxidation state: in a salt it's usually smaller, and in an alloy it also counts how the atoms share the space.", "Our own script averages the atoms' charges, and gives any maximum of the density on a bond between two like atoms of a non-metal or metalloid to those atoms.", "The remaining notes are on the crystal's structure and ground state.", "In our tests on five chlorides and bromides, the gap in r²SCAN with a U was up to 1.5 eV too narrow. We have tested no fluoride, whose gap may be several eV too narrow.", "r²SCAN+U can choose the wrong magnetic order, or give one to a crystal that really has none."], "values": {"mean_charges_e": {"Ba": 1.74, "Fe": 1.58, "F": -0.83}, "mean_basin_volumes_Å3": {"Ba": 23.6, "Fe": 9.7, "F": 14.6}}, "structure": {"cell": {"a": 4.293, "b": 14.907, "c": 5.719}, "sites": [["Ba", "4a", 0, 0.1509, 0], ["Fe", "4a", 0, 0.4124, 0.035], ["F", "4a", 0, 0.0826, 0.5392], ["F", "4a", 0, 0.302, 0.2385], ["F", "4a", 0, 0.3248, 0.7627], ["F", "4a", 0, 0.4677, 0.3867]], "relaxed_in": "r²SCAN+U (U = 2.5 eV on Fe)", "starting_structure": "a measured one from the Crystallography Open Database"}, "ground_state": {"method": "r²SCAN+U", "program": "our DFT code", "energy_above_hull_meV_per_atom": 0, "magnetic_order": "antiferromagnetic"}, "run_times": {"this_property": ["Our DFT code, r²SCAN+U single point with Bader charges (24 atoms, 120 k-points, spin-polarised): 75 s on 16 vCPUs (AMD EPYC)."]}}